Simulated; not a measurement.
{"property": "hyperfine couplings of a paramagnetic defect, as ESR and ENDOR would see them", "host": "silicon", "formula": "Si", "defect": "Ge on a site of Si next to an interstitial Si", "symbol": "Ge_Si–Si_i", "charge": 1, "spin_S": "1/2", "method": "Every coupling is calculated by DFT, and not measured, in the plane-wave PAW program VASP 6.6.1 (a patched build), with the tensors as in Szász, Hornos, Marsman and Gali (Phys. Rev. B 88, 075202). Each is under its method's name: the screened hybrid HSE06; DD-PBE0, an unscreened hybrid with a share of 1/ε∞ = 0.089 of exact exchange (with ε∞ from HSE06 in our DFT code); the meta-GGA r²SCAN; or the GGA PBEsol. With less exact exchange a trapped carrier tends to spread further. The cell has 216 sites, on r²SCAN's lattice from our DFT code, with the Γ point alone, a cutoff of 280 eV and the PAW files Ge_GW and Si_GW. The starting structure and the spin came from an earlier search over sites, shapes and spins, in r²SCAN and HSE06 in our DFT code. HSE06 relaxed it at that spin, aiming at forces under 0.05 eV/Å. Each method was then made self-consistent at that one structure and spin, from HSE06's orbitals. To show the one k-point's error, which is probably smaller in the hybrids, PBEsol was also run on a 2×2×2 Monkhorst–Pack mesh. It leaves out the frozen core's polarisation at Ge and Si. No quadrupole coupling is given for Ge, as the field gradient there depends too much on the PAW file or on spin–orbit coupling. The calculation is scalar-relativistic, with no spin–orbit coupling, and so has no g shift and no orbital term. It has no vibrations either. Nuclear spins, moments and abundances are from EasySpin's table, after Stone (IAEA INDC(NDS)-0658 and 0650).", "lab_check": "For nuclei other than transition-metal guests' own, the method passed its check against 73 measured couplings of 45 centres: HSE06's median error in a coupling's size was 7%, with 65 within 30%. DD-PBE0's was 7%, r²SCAN's 10% and PBEsol's 19%. HSE06's median error in 16 measured quadrupole couplings' sizes was 8%, and 58 of 71 centres had the point group of their source's model. Signs weren't checked, and many of the measured values were read from abstracts or from others' tables. Another 8 measured centres have no finished calculation.", "known_error": "In tests in HSE06 on a few centres, the largest coupling of the atom with the most spin changed by up to 7% in a cell twice as large (5 centres, in SiC, AlN, Si₃N₄ and HfO₂), by up to 3% with a higher cutoff and finer grids (9 centres), and by under 1% when relaxed further (10). In the first two of those tests, weaker couplings changed by up to 11% and 6%. All of those were at the Γ point. For five more centres in smaller cells of InGaZnO₄, In₂O₃ and ZnO, three of them at a mean-value point, the higher cutoff and finer grids changed none by over 4%. In narrower gaps the spin reaches further, and the errors are larger: for Se⁺ in Si, in PBEsol, 512 sites on a mesh changed the nearest Si's coupling by about 20%, and a weaker one by over a factor of two. Each PAW file was tested on a few small radicals or free ions, against all-electron X2C in PySCF in the same functional, with the coupling's operator by our own code. Each isotope below has VASP's error in a for the worst test with s-like spin, and for the worst with pure p or d spin, whose a comes from polarisation alone, where there was such a test. Those errors are percentages of the all-electron HSE06 value, and a positive one lies on the side away from zero. With p or d spin, much of r²SCAN's and PBEsol's difference from HSE06 in a is this error in the core's treatment, so b and the atoms' spins compare the functionals more fairly. The field gradients weren't tested in that way. Quadrupole couplings of B, Zn, Ga, Ge and In may be somewhat off. Searching 61 defects again, with three times the random moves, found a lower state at 7 of their 183 stable charges (4%).", "definitions": "Couplings are for H = S·A·I, with the state's whole spin S, and include the sign of the isotope's magnetic moment. The isotropic part a is the contact term. The axial part b is half of the dipolar principal value of largest size, so an axial tensor has a + 2b along its axis and a − b across it. At g = 2, 28.0 MHz splits a line by 1 mT. Vzz is the electric field gradient's principal value of largest size, and η is |Vxx − Vyy|/|Vzz|. In the methods other than HSE06, b and Vzz are from the principal values whose axes lie nearest to HSE06's. An atom's spin is the net spin, in electrons, of all the space that is nearer to it than to any other atom, so a vacancy's is shared among its neighbours. The parts by angular momentum are those within its PAW sphere, which misses much of a diffuse orbital and can take in some of a neighbour's. Places are in Å from the defect's middle. They and the axes are in the Cartesian frame of the primitive cell below. A small v is a vacancy.", "notes": ["In the search this charge was never the lowest, at any Fermi level in the gap, so it would be seen only out of equilibrium, as after light or irradiation."], "structure_in_HSE06": {"in_words": "One Si lies between the sites, with 9 Si at 2.41 to 3.07 Å and 1 Ge at 3.09 Å. One Ge lies on a 4-fold site of Si, with 5 Si at 2.39 to 3.09 Å. Those two atoms are 3.09 Å apart.", "atoms_as_element_x_y_z_spin": ["Si 0.14 -1.53 0.13 0.25", "Ge -0.14 1.53 -0.13 0.02", "Si 1.26 2.88 -1.53 0.01", "Si -1.54 2.88 1.27 0.01", "Si 1.29 -2.69 -1.64 0.04", "Si -1.64 -2.68 1.29 0.04", "Si 1.31 0.22 1.32 0.04", "Si -1.49 0.06 -1.49 0.01", "Si -0.13 -4.02 -0.13 0.03", "Si 2.63 -1.27 -0.12 0.03", "Si -0.13 -1.27 2.63 0.03", "Si -0.13 -1.27 -2.91 0.02", "Si -2.92 -1.27 -0.13 0.02"]}, "spin_on_all_atoms_by_element": {"HSE06": {"Ge": 0.02, "Si": 0.98}, "DD-PBE0": {"Ge": 0.02, "Si": 0.98}, "r²SCAN": {"Ge": 0.01, "Si": 0.98}, "PBEsol": {"Ge": 0.02, "Si": 0.98}, "PBEsol on the mesh": {"Ge": 0.02, "Si": 0.98}}, "isotopes": {"²⁹Si": {"I": "1/2", "γ/2π_MHz/T": -8.465, "natural_abundance_percent": 4.6832, "tests_on_radicals": {"with s-like spin": {"all_electron_a_in_HSE06_MHz": -416, "VASP's_error_percent": {"HSE06": 1, "r²SCAN": -5, "PBEsol": 2}}, "with pure p spin": {"all_electron_a_in_HSE06_MHz": -145, "VASP's_error_percent": {"HSE06": 3, "r²SCAN": -15, "PBEsol": 8}}, "VASP's_error_in_b_in_HSE06_percent": -1}}, "⁷³Ge": {"I": "9/2", "γ/2π_MHz/T": -1.49, "Q_barn": -0.19, "natural_abundance_percent": 7.73, "tests_on_radicals": {"with s-like spin": {"all_electron_a_in_HSE06_MHz": -209, "VASP's_error_percent": {"HSE06": 1, "r²SCAN": -2, "PBEsol": 1}}, "with pure p spin": {"all_electron_a_in_HSE06_MHz": -60.2, "VASP's_error_percent": {"HSE06": -3, "r²SCAN": -14, "PBEsol": 0}}, "VASP's_error_in_b_in_HSE06_percent": 1}}}, "about_the_shells": "No symmetry was imposed on the runs. The approximate point group has those of the crystal's operations that keep the nearby atoms within 0.07 Å (0.2 Å in a flexible network, if its bonds match), and the main spins and their couplings within 15%, in HSE06 or on a mesh if one was run. Spins and tensors are averaged over it, since the supercell and its k-point often have less symmetry than the defect. Where they split like nuclei by more than that, the group found is too low. A shell is the nuclei of one element that lie about as far from the defect's middle and whose principal values match within about 5% of the largest, by symmetry or by chance. Its values are their mean, and its place, neighbours and axis are those of one of them. Only the defect's own atoms, those with the most spin and the most strongly coupled are given, and none that lies nearly as close to the defect's image in the next cell. The values are for one frozen structure, whose spin can be gathered on fewer atoms than ESR finds. A real centre that hops or tunnels between like distortions shows their average, and one on another of the host's sites may differ.", "approximate_point_group": "Cs", "shells": [{"nucleus": "²⁹Si", "count": 1, "role": "the defect's own and the one with the most spin in HSE06", "place_Å": "0.14 -1.53 0.13", "neighbours": "6 Si at 2.41 to 2.53 Å", "spin_on_each_atom": {"HSE06": 0.246, "DD-PBE0": 0.215, "r²SCAN": 0.235, "PBEsol": 0.17, "PBEsol on the mesh": 0.192}, "spin_in_its_sphere_in_HSE06": {"s": 0.01, "p": 0.087, "d": 0.006}, "isotropic_a_MHz": {"HSE06": -76.1, "DD-PBE0": -59.7, "r²SCAN": -79.6, "PBEsol": -50.9, "PBEsol on the mesh": -62.8}, "axial_b_MHz": {"HSE06": -29.6, "DD-PBE0": -25.5, "r²SCAN": -28.4, "PBEsol": -19.5, "PBEsol on the mesh": -22.7}, "principal_values_in_HSE06_MHz": [-135, -46.5, -46.5], "axis_of_b_in_HSE06": "0.59 -0.55 0.59"}, {"nucleus": "⁷³Ge", "count": 1, "role": "the defect's own", "place_Å": "-0.14 1.53 -0.13", "from_the_nearest_atom_with_the_most_spin_Å": 3.09, "neighbours": "4 Si at 2.39 to 2.43 Å", "spin_on_each_atom": {"HSE06": 0.016, "DD-PBE0": 0.016, "r²SCAN": 0.014, "PBEsol": 0.017, "PBEsol on the mesh": 0.016}, "spin_in_its_sphere_in_HSE06": {"s": 0.003, "p": 0.003, "d": 0.002}, "isotropic_a_MHz": {"HSE06": -9.57, "DD-PBE0": -8.9, "r²SCAN": -8.94, "PBEsol": -7.2, "PBEsol on the mesh": -8.48}, "axial_b_MHz": {"HSE06": -0.61, "DD-PBE0": -0.6, "r²SCAN": -0.58, "PBEsol": -0.59, "PBEsol on the mesh": -0.53}, "principal_values_in_HSE06_MHz": [-10.8, -9.03, -8.88], "axis_of_b_in_HSE06": "0.64 -0.42 0.64"}, {"nucleus": "²⁹Si", "count": 1, "place_Å": "-1.49 0.06 -1.49", "from_the_nearest_atom_with_the_most_spin_Å": 2.8, "neighbours": "3 Si at 2.37 to 2.39 Å and 1 Ge at 2.42 Å", "spin_on_each_atom": {"HSE06": 0.013, "DD-PBE0": 0.013, "r²SCAN": 0.013, "PBEsol": 0.013, "PBEsol on the mesh": 0.015}, "spin_in_its_sphere_in_HSE06": {"s": 0.009, "p": -0.001, "d": 0.001}, "isotropic_a_MHz": {"HSE06": -88.4, "DD-PBE0": -88.8, "r²SCAN": -91.0, "PBEsol": -88.8, "PBEsol on the mesh": -89.5}, "axial_b_MHz": {"HSE06": 0.47, "DD-PBE0": 0.26, "r²SCAN": 0.65, "PBEsol": 0.04, "PBEsol on the mesh": 0.14}, "principal_values_in_HSE06_MHz": [-89.0, -88.8, -87.5], "axis_of_b_in_HSE06": "0.60 -0.53 0.60"}, {"nucleus": "²⁹Si", "count": 2, "place_Å": "3.96 0.12 -1.51", "from_the_nearest_atom_with_the_most_spin_Å": 4.48, "neighbours": "4 Si at 2.35 to 2.37 Å", "spin_on_each_atom": {"HSE06": 0.026, "DD-PBE0": 0.024, "r²SCAN": 0.026, "PBEsol": 0.021, "PBEsol on the mesh": 0.023}, "spin_in_its_sphere_in_HSE06": {"s": 0.007, "p": 0.008}, "isotropic_a_MHz": {"HSE06": -61.4, "DD-PBE0": -60.5, "r²SCAN": -62.7, "PBEsol": -59.4, "PBEsol on the mesh": -54.3}, "axial_b_MHz": {"HSE06": -2.45, "DD-PBE0": -2.13, "r²SCAN": -2.29, "PBEsol": -1.65, "PBEsol on the mesh": -2.02}, "principal_values_in_HSE06_MHz": [-66.3, -59.1, -58.9], "axis_of_b_in_HSE06": "0.61 0.57 -0.56"}, {"nucleus": "²⁹Si", "count": 1, "place_Å": "-1.52 -5.35 -1.52", "from_the_nearest_atom_with_the_most_spin_Å": 4.47, "neighbours": "4 Si at 2.35 to 2.37 Å", "spin_on_each_atom": {"HSE06": 0.024, "DD-PBE0": 0.023, "r²SCAN": 0.025, "PBEsol": 0.02, "PBEsol on the mesh": 0.021}, "spin_in_its_sphere_in_HSE06": {"s": 0.007, "p": 0.007}, "isotropic_a_MHz": {"HSE06": -59.7, "DD-PBE0": -59.4, "r²SCAN": -61.6, "PBEsol": -59.1, "PBEsol on the mesh": -54.5}, "axial_b_MHz": {"HSE06": -2.28, "DD-PBE0": -2.01, "r²SCAN": -2.14, "PBEsol": -1.61, "PBEsol on the mesh": -1.91}, "principal_values_in_HSE06_MHz": [-64.3, -57.5, -57.4], "axis_of_b_in_HSE06": "0.55 0.62 0.55"}, {"nucleus": "²⁹Si", "count": 1, "place_Å": "1.31 0.22 1.32", "from_the_nearest_atom_with_the_most_spin_Å": 2.42, "neighbours": "4 Si at 2.35 to 2.46 Å and 1 Ge at 2.43 Å", "spin_on_each_atom": {"HSE06": 0.04, "DD-PBE0": 0.037, "r²SCAN": 0.038, "PBEsol": 0.033, "PBEsol on the mesh": 0.037}, "spin_in_its_sphere_in_HSE06": {"s": 0.005, "p": 0.008, "d": 0.003}, "isotropic_a_MHz": {"HSE06": -43.9, "DD-PBE0": -39.8, "r²SCAN": -45.0, "PBEsol": -35.7, "PBEsol on the mesh": -38.5}, "axial_b_MHz": {"HSE06": -2.57, "DD-PBE0": -2.38, "r²SCAN": -2.13, "PBEsol": -2.15, "PBEsol on the mesh": -2.43}, "principal_values_in_HSE06_MHz": [-49.0, -41.8, -40.8], "axis_of_b_in_HSE06": "-0.10 0.99 -0.10"}, {"nucleus": "²⁹Si", "count": 2, "place_Å": "-1.64 -2.68 1.29", "from_the_nearest_atom_with_the_most_spin_Å": 2.41, "neighbours": "5 Si at 2.35 to 2.47 Å", "spin_on_each_atom": {"HSE06": 0.044, "DD-PBE0": 0.041, "r²SCAN": 0.043, "PBEsol": 0.037, "PBEsol on the mesh": 0.041}, "spin_in_its_sphere_in_HSE06": {"s": 0.005, "p": 0.009, "d": 0.003}, "isotropic_a_MHz": {"HSE06": -41.0, "DD-PBE0": -37.6, "r²SCAN": -42.3, "PBEsol": -34.0, "PBEsol on the mesh": -35.6}, "axial_b_MHz": {"HSE06": -3.22, "DD-PBE0": -2.96, "r²SCAN": -2.83, "PBEsol": -2.6, "PBEsol on the mesh": -2.96}, "principal_values_in_HSE06_MHz": [-47.4, -38.0, -37.5], "axis_of_b_in_HSE06": "0.99 -0.10 0.10"}, {"nucleus": "²⁹Si", "count": 2, "place_Å": "-0.13 -1.27 -2.91", "from_the_nearest_atom_with_the_most_spin_Å": 3.06, "neighbours": "4 Si at 2.35 to 2.38 Å", "spin_on_each_atom": {"HSE06": 0.022, "DD-PBE0": 0.022, "r²SCAN": 0.02, "PBEsol": 0.022, "PBEsol on the mesh": 0.022}, "spin_in_its_sphere_in_HSE06": {"s": 0.002, "p": 0.003, "d": 0.002}, "isotropic_a_MHz": {"HSE06": -18.8, "DD-PBE0": -16.9, "r²SCAN": -17.2, "PBEsol": -13.4, "PBEsol on the mesh": -16.1}, "axial_b_MHz": {"HSE06": -1.64, "DD-PBE0": -1.61, "r²SCAN": -1.63, "PBEsol": -1.53, "PBEsol on the mesh": -1.4}, "principal_values_in_HSE06_MHz": [-22.1, -17.3, -17.1], "axis_of_b_in_HSE06": "0.67 -0.66 0.34"}], "agreement_between_methods": {"about": "Each is against HSE06. The overlap is 1 − Σ|s − s′|/Σ(|s| + |s′|) over all atoms, and is 1 where their spins are the same. The counts and the mean are over the shells above that have a principal value of 5 MHz or more in HSE06, and the mean is of the changes' sizes, in the principal value whose axis lies nearest to that of HSE06's largest.", "DD-PBE0": {"overlap_of_the_atoms'_spins": 0.95, "shells_with_the_same_sign_of_a": "8 of 8", "same_strongest_shell": true, "mean_change_in_the_largest_principal_value_percent": 7}, "r²SCAN": {"overlap_of_the_atoms'_spins": 0.97, "shells_with_the_same_sign_of_a": "8 of 8", "same_strongest_shell": true, "mean_change_in_the_largest_principal_value_percent": 3}, "PBEsol": {"overlap_of_the_atoms'_spins": 0.87, "shells_with_the_same_sign_of_a": "8 of 8", "same_strongest_shell": true, "mean_change_in_the_largest_principal_value_percent": 16}}, "host_crystal": {"space_group": "Fd-3m", "primitive_cell_Å": ["0.0000 2.7221 -2.7221", "-2.7221 -2.7221 0.0000", "0.0000 2.7221 2.7221"], "supercell_matrix": [[-3, -6, -3], [-3, 0, 3], [-3, 0, -3]], "nearest_image_Å": 16.3}, "run_times": ["a rough start in PBEsol or PBEsol+U, an HSE06 relaxation, and the couplings in HSE06 and then in the three other methods, and in PBEsol on a mesh, in VASP (217 atoms): 4,500 s on 32 vCPUs (AMD EPYC)."]}